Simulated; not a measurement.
{"formula": "CrMn2", "space_group": "P6_3/mmc", "property": "electric field gradients and quadrupole couplings", "method": {"name": "r²SCAN", "program": "dft", "known_error": "In our tests on 74 crystals, none a known magnet or with a U, 83 quadrupole couplings lay typically 10% from the measured ones, but small ones can be far off, and in four salts with nearly degenerate d orbitals Fe's Mössbauer splittings were mostly 1.6 to 3 times too large."}, "notes": ["The gradients are for atoms at rest. Vzz is the tensor's principal value of largest size. A coupling is the size of eQVzz/h, for the isotope's tabulated quadrupole moment Q (Stone, IAEA, INDC(NDS)-0833, 2021). A site's number counts its element's sites in the structure's order.", "The remaining notes are on the crystal's structure and ground state.", "r²SCAN puts the magnetic metals Cr, Fe and Co too low in energy beside many of their compounds, so one that has been made can seem unstable, most of all where that element is among its competing phases.", "r²SCAN can give a metal moments that are too large, or that the real one lacks, and can choose the wrong order.", "r²SCAN's large moments on Cr or Mn made several metals' volumes over 5% too large in our tests."], "caution": "Some of these results are doubtful; see the notes after them.", "structure": {"cell": {"a": 5.031, "c": 7.916}, "sites": [["Cr", "4f", "1/3", "2/3", 0.0668], ["Mn", "2a", 0, 0, 0], ["Mn", "6h", 0.8278, 0.6556, 0.25]], "relaxed_in": "r²SCAN", "starting_structure": "a calculated one from the Open Quantum Materials Database"}, "values": {"sites": {"Cr": {"Vzz_1e21_V_per_m2": 0.75, "asymmetry": 0.84, "isotope": "53Cr", "quadrupole_coupling_size_MHz": 2.72, "highest_NQR_line_MHz": 1.51}, "Mn1": {"Vzz_1e21_V_per_m2": -5.63, "asymmetry": 0.73, "Vzz_axis": "along c", "isotope": "55Mn", "quadrupole_coupling_size_MHz": 44.9, "highest_NQR_line_MHz": 12.4}, "Mn2": {"Vzz_1e21_V_per_m2": -3.62, "asymmetry": 0.48, "Vzz_axis": "at right angles to c", "isotope": "55Mn", "quadrupole_coupling_size_MHz": 28.9, "highest_NQR_line_MHz": 8.32}}}, "ground_state": {"method": "r²SCAN", "program": "dft", "energy_above_hull_meV_per_atom": 193, "magnetic_order": "antiferromagnetic"}, "notes_on_the_results": {"notes": ["By Löwdin's projections, Mn1's d orbitals hold 5.66 electrons, and dxy + dx²−y² − (dxz + dyz)/2 − dz² is −0.08, with z along the axis of Vzz; Mn2's d orbitals hold 5.65 electrons, and dxy + dx²−y² − (dxz + dyz)/2 − dz² is −0.08, with z along the axis of Vzz. These counts move charge from anions to cations, so they compare only between sites with like neighbours, and to about 0.03 electron. A positive imbalance makes Vzz more positive, but uneven p orbitals, which aren't counted, often outweigh it.", "At Cr, a coarser mesh of k-points may change the gradient by up to a quarter, or by 0.04 × 10²¹ V/m² where it is small.", "The gradients are those of the magnetic state, whose order, uneven filling of the orbitals or slight distortion can give a site a gradient or an asymmetry that the structure's symmetry forbids. Where it makes a site's atoms differ, the largest is given. Vzz runs from −3.62 to −2.52 at Mn2. An NQR line leaves out the hyperfine field of that order, which would split it.", "Where the asymmetry is near 1, Vzz's sign and axis say little.", "The remaining notes are on the crystal's structure and ground state.", "In its magnetic order, a distortion strains the crystal by up to 0.3% and shifts atoms by up to 0.05 Å, which is averaged out in the structure that is given."]}, "run_times": {"this_property": ["r²SCAN single point with electric field gradients, 2 runs (24 atoms, spin-polarised): 62 s (540 k-points) and 1.8 min (240 k-points) on 16 vCPUs.", "r²SCAN single point (24 atoms, 240 k-points, spin-polarised): 49 s on 16 vCPUs (AMD EPYC).", "Together these used 58 vCPU-minutes."]}}